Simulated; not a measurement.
{"formula": "C4H4Ag2O4S", "space_group": "P2_1/c", "property": "Bader charges", "method": {"name": "r²SCAN+rVV10, with Bader's analysis of the density", "program": "our DFT code", "known_error": "In our tests on over 100 crystals, our DFT code's and VASP's mean charges of an element differed by 0.01 e in the median, and by about 0.3 e at most, in perchlorates, where our DFT code's match a calculation with all the electrons."}, "notes": ["Sites are numbered by element in the order of the structure's list, and are given only where an element's atoms differ by 0.05 e or more.", "A Bader charge is not an oxidation state: in a salt it's usually smaller, and in an alloy it also counts how the atoms share the space.", "Our own script averages the atoms' charges, and gives any maximum of the density on a bond between two like atoms of a non-metal or metalloid to those atoms.", "The remaining notes are on the crystal's structure and ground state.", "r²SCAN+rVV10 puts Cu's and Ag's filled d levels too high, so such a compound's gap is typically 0.6 to 1.1 eV too narrow, and can close."], "values": {"mean_charges_e": {"Ag": 0.62, "H": 0.11, "C": 0.8, "O": -1.24, "S": 0.07}, "charges_of_unlike_sites_e": {"C1": 1.74, "C2": 1.75, "C3": -0.14, "C4": -0.14}, "mean_basin_volumes_Å3": {"Ag": 19.4, "H": 5.2, "C": 6.7, "O": 14.2, "S": 18.0}}, "structure": {"cell": {"a": 5.133, "b": 20.441, "c": 6.522, "beta": 109.59}, "sites": [["Ag", "4e", 0.1138, 0.0957, 0.1142], ["Ag", "4e", 0.1703, 0.6528, 0.1256], ["H", "4e", 0.4339, 0.0646, 0.5708], ["H", "4e", 0.4035, 0.564, 0.643], ["H", "4e", 0.4387, 0.6911, 0.5418], ["H", "4e", 0.5049, 0.1943, 0.6756], ["C", "4e", 0.2378, 0.2431, 0.2844], ["C", "4e", 0.2672, 0.5058, 0.238], ["C", "4e", 0.3968, 0.0602, 0.7259], ["C", "4e", 0.4017, 0.1944, 0.7971], ["O", "4e", 0.0088, 0.7477, 0.2233], ["O", "4e", 0.0329, 0.5065, 0.2593], ["O", "4e", 0.3645, 0.1899, 0.287], ["O", "4e", 0.4068, 0.5555, 0.2273], ["S", "4e", 0.1694, 0.1251, 0.7539]], "relaxed_in": "r²SCAN+rVV10", "starting_structure": "a measured one from the Crystallography Open Database"}, "ground_state": {"method": "r²SCAN+rVV10", "program": "our DFT code", "energy_above_hull_meV_per_atom": 204, "magnetic_order": "none"}, "run_times": {"this_property": ["Our DFT code, r²SCAN+rVV10 single point with Bader charges (60 atoms, 60 k-points): 50 s on 16 vCPUs (AMD EPYC)."]}}